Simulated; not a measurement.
{"formula": "Sr2HfO4", "space_group": "I4/mmm", "property": "large polarons", "method": {"name": "r²SCAN, by Fröhlich's model and Feynman's solution of it, from the band masses, the Born charges and the vibrations at Γ", "program": "dft", "known_error": "In our tests on six simple semiconductors and halides, the electrons' coupling lay within 20% of the value that follows from measurements in five (listed by Devreese, arXiv:cond-mat/0004497) and was half of it in CuCl (whose measured phonon we took from memory), and holes, edges of d or f bands and compounds of Pb, Bi or Po weren't tested."}, "notes": ["Spin–orbit coupling is left out. Where an edge is made of the levels of Hf, other than s levels, it can change that carrier's mass severalfold, and the other values change with the mass.", "Masses are in electron masses, at the polar phonons' energy from each band edge, and α is the Fröhlich coupling. The model leaves out short-range forces, which can trap a carrier whatever its α.", "Here k is in the reciprocal vectors of the cell that is given.", "The remaining notes are on the crystal's structure and ground state.", "The gap in r²SCAN is typically 20 to 30% too narrow, by our tests."], "caution": "The crystal's structure or ground state is in some doubt; see the notes after the results.", "values": {"electron_frohlich_coupling": 3.35, "electron_polaron_binding_meV": 189, "electron_polaron_mass_m_e": 1.6, "hole_frohlich_coupling": 5.67, "hole_polaron_binding_meV": null, "hole_polaron_mass_m_e": null, "mean_longitudinal_polar_phonon_meV": 53}, "structure": {"cell": {"a": 4.09, "c": 12.745}, "sites": [["Sr", "4e", 0, 0, 0.3526], ["Hf", "2a", 0, 0, 0], ["O", "4c", 0, 0.5, 0], ["O", "4e", 0, 0, 0.1643]], "relaxed_in": "r²SCAN", "starting_structure": "a calculated one from the Materials Project"}, "ground_state": {"method": "r²SCAN", "program": "dft", "energy_above_hull_meV_per_atom": 25, "magnetic_order": "none"}, "notes_on_the_results": {"notes": ["ε∞ is 3.80 and ε₀ is 66.3, and 1/ε∞ − 1/ε₀, as a mean over directions, is 0.245. The longitudinal polar modes that screen most lie between 16 and 91 meV. One mean stands for them only roughly.", "Electrons, at Γ: the conductivity mass is 0.53, and α uses ⟨√m⟩² = 0.71. Summed over the polar modes, α is 3.35, and with a mean phonon of 54 meV the length √(ħ/2mω) is 10.0 Å. The polaron is bound by 189 meV, and its mass is 1.6. With the band's anisotropy, the coupling adds to the polaron's mass, to first order, as α = 4.59 would in a round band. By direction and band, the masses run from about 0.35 to 15 or more, so one mass stands for them only roughly. The band is no ellipsoid, and by a rough estimate its warping could change the polaron's mass by a tenth to a fifth. At 0.49 Å⁻¹ from this edge the band is still within 0.05 eV of it, so these carriers' values are rough.", "Holes, at the zone-boundary point k = (0.5, 0.5, 0): the conductivity mass is 1.7, and α uses ⟨√m⟩² = 1.9. Summed over the polar modes, α is 5.67, and with a mean phonon of 53 meV the length √(ħ/2mω) is 6.1 Å. The polaron is bound by 334 meV, and its mass is 12. With the band's anisotropy, the coupling adds to the polaron's mass, to first order, as α = 6.61 would in a round band. By direction and band, the masses run from about 1.0 to 7.0 or more, so one mass stands for them only roughly. The polaron's binding and mass count as no value, since so strongly coupled a carrier may well trap itself and hop, which a large polaron's model doesn't describe. Another valley at Γ, 0.09 eV further from the gap, is left out.", "Each band within 0.12 eV of an edge is calculated out to 0.4 Å⁻¹ from it, and interpolated smoothly between the calculated directions. The conductivity mass is from the carriers' mean squared speed in those bands, by Boltzmann's weights. Their kT is set to two fifths of the phonons' energy, so that a parabolic band's current would be carried at that energy.", "For the coupling and the range of masses, a band is taken as a parabola in each direction, which understates α and the polaron's mass where it flattens further out. Where it doesn't reach the phonons' energy, the parabola is fitted where it comes nearest to that, and is rough. In the coupling, a split-off band counts by its Boltzmann factor at 300 K, or is left out if it's over 0.04 eV away and flat in some direction. A polaron's mass is the conductivity mass times the factor that Feynman's whole solution gives for the ellipsoid that best fits its band.", "The remaining notes are on the crystal's structure and ground state.", "Another structure of this formula, one from the Materials Project in space group P4_2/ncm, lies 13 meV per atom below the crystal."]}, "run_times": {"this_property": ["r²SCAN DFPT Γ-point phonons, permittivity and Born charges with their ground state (7 atoms, 100 k-points, further k-points of its own for the field's response): 38 s on 4 vCPUs (AMD EPYC).", "r²SCAN single point with band energies, 5 runs (7 atoms, 100 k-points): from 6 s (bands at 3 k-points) to 12 s (bands at 169 k-points) on 4 vCPUs, summing to 45 s.", "Together these used 5.5 vCPU-minutes."]}}